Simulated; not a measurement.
{"series": "Core levels after adsorption of Al(NMe2)3 on hydroxylated SiO₂", "what_changes": "its form and face", "about": "These values are gathered from the members' own records, and the series may have further members that aren't given here. A pair of members is compared in the methods that have both. The methods disagree on it if two put it in opposite orders, each by more than any stated margin, and it's otherwise too close to tell if one is within that margin. Signs are counted likewise. A percentage is null where the mean size is within the margin. Agreement between methods doesn't show that they're right.", "quantities": [{"quantity": "Al 2p3/2 binding energy from the clean face's vacuum level, in eV", "methods_and_checks": ["Plane-wave PAW DFT in VASP 6.6.1, as the difference of total energies with and without a core hole, corrected on a surface for the hole's periodic images. Each functional takes the same structure, which r²SCAN+rVV10 in our DFT code relaxed, mostly from a learned potential's proposal. Each element's binding energies are tied to one measured line, so the functionals' agreement on their size shows little, and it's their changes between members that test them. The runs have a frozen core, and on our test molecules r²SCAN's 2p shifts of Al, Si, P and S were on average 6 to 7% larger than all-electron PySCF's, by up to 0.6 eV, and some metals' were off by as large a share or more. A small shift whose initial- and final-state parts nearly cancel can be off by a larger one. A member with unlike atoms of an element gives the sort that its note names. Unless the quantity names an element, that atom can be of another element from one member to the next, as the one that binds comes first. Outside metals each face has its own zero, its vacuum level, so a change of binding energy between faces includes that of their potentials, and spectra wouldn't show it as it stands. Members can differ in their site and coverage, and their own records have the known errors."], "members": [{"member": "α-cristobalite SiO₂(101) with 4.9 single silanols per nm²", "note": "2p3/2 of Al in Al(NMe2)3, bonded to 3 N, and to O of the surface; its sort is unchecked against measurements", "r²SCAN": 79.18, "HSE06": 79.14, "PBEsol": 79.02}, {"member": "amorphous SiO₂ with 4.1 OH per nm²", "note": "2p3/2 of Al in Al(NMe2)3, bonded to 3 N, and to O of the surface; its sort is unchecked against measurements", "r²SCAN": 79.4, "HSE06": 79.38, "PBEsol": 79.2}], "agreement": {"margin": 0.1, "all methods": {"on_each_member's_sign": {"agree": 2, "disagree": 0}, "on_each_pair's_order": {"agree": 1, "disagree": 0}}, "HSE06 against r²SCAN": {"on_each_member's_sign": {"agree": 2, "disagree": 0}, "on_each_pair's_order": {"agree": 1, "disagree": 0}, "mean_difference": -0.03, "mean_absolute_difference_as_percent_of_the_mean_size": 0.0, "mean_absolute_difference_in_changes_between_members_as_percent_of_their_mean_size": 9.1}, "PBEsol against r²SCAN": {"on_each_member's_sign": {"agree": 2, "disagree": 0}, "on_each_pair's_order": {"agree": 1, "disagree": 0}, "mean_difference": -0.18, "mean_absolute_difference_as_percent_of_the_mean_size": 0.2, "mean_absolute_difference_in_changes_between_members_as_percent_of_their_mean_size": 18.2}}}, {"quantity": "shift from free Al(NMe2)3's Al bonded to 3 N, in eV", "methods_and_checks": ["Plane-wave PAW DFT in VASP 6.6.1, as the difference of total energies with and without a core hole, corrected on a surface for the hole's periodic images. Each functional takes the same structure, which r²SCAN+rVV10 in our DFT code relaxed, mostly from a learned potential's proposal. Each element's binding energies are tied to one measured line, so the functionals' agreement on their size shows little, and it's their changes between members that test them. The runs have a frozen core, and on our test molecules r²SCAN's 2p shifts of Al, Si, P and S were on average 6 to 7% larger than all-electron PySCF's, by up to 0.6 eV, and some metals' were off by as large a share or more. A small shift whose initial- and final-state parts nearly cancel can be off by a larger one. A member with unlike atoms of an element gives the sort that its note names. Unless the quantity names an element, that atom can be of another element from one member to the next, as the one that binds comes first. Outside metals each face has its own zero, its vacuum level, so a change of binding energy between faces includes that of their potentials, and spectra wouldn't show it as it stands. Members can differ in their site and coverage, and their own records have the known errors."], "members": [{"member": "α-cristobalite SiO₂(101) with 4.9 single silanols per nm²", "note": "2p3/2 of Al in Al(NMe2)3, bonded to 3 N, and to O of the surface; counted from free Al(NMe2)3's Al bonded to 3 N; its sort is unchecked against measurements", "r²SCAN": 0.5, "HSE06": 0.45, "PBEsol": 0.46}, {"member": "amorphous SiO₂ with 4.1 OH per nm²", "note": "2p3/2 of Al in Al(NMe2)3, bonded to 3 N, and to O of the surface; counted from free Al(NMe2)3's Al bonded to 3 N; its sort is unchecked against measurements", "r²SCAN": 0.73, "HSE06": 0.69, "PBEsol": 0.64}], "agreement": {"margin": 0.1, "all methods": {"on_each_member's_sign": {"agree": 2, "disagree": 0}, "on_each_pair's_order": {"agree": 1, "disagree": 0}}, "HSE06 against r²SCAN": {"on_each_member's_sign": {"agree": 2, "disagree": 0}, "on_each_pair's_order": {"agree": 1, "disagree": 0}, "mean_difference": -0.045, "mean_absolute_difference_as_percent_of_the_mean_size": 7.3, "mean_absolute_difference_in_changes_between_members_as_percent_of_their_mean_size": 4.3}, "PBEsol against r²SCAN": {"on_each_member's_sign": {"agree": 2, "disagree": 0}, "on_each_pair's_order": {"agree": 1, "disagree": 0}, "mean_difference": -0.065, "mean_absolute_difference_as_percent_of_the_mean_size": 10.6, "mean_absolute_difference_in_changes_between_members_as_percent_of_their_mean_size": 21.7}}}, {"quantity": "N 1s binding energy from the clean face's vacuum level, in eV", "methods_and_checks": ["Plane-wave PAW DFT in VASP 6.6.1, as the difference of total energies with and without a core hole, corrected on a surface for the hole's periodic images. Each functional takes the same structure, which r²SCAN+rVV10 in our DFT code relaxed, mostly from a learned potential's proposal. Each element's binding energies are tied to one measured line, so the functionals' agreement on their size shows little, and it's their changes between members that test them. The runs have a frozen core, and on our test molecules r²SCAN's 2p shifts of Al, Si, P and S were on average 6 to 7% larger than all-electron PySCF's, by up to 0.6 eV, and some metals' were off by as large a share or more. A small shift whose initial- and final-state parts nearly cancel can be off by a larger one. A member with unlike atoms of an element gives the sort that its note names. Unless the quantity names an element, that atom can be of another element from one member to the next, as the one that binds comes first. Outside metals each face has its own zero, its vacuum level, so a change of binding energy between faces includes that of their potentials, and spectra wouldn't show it as it stands. Members can differ in their site and coverage, and their own records have the known errors."], "members": [{"member": "α-cristobalite SiO₂(101) with 4.9 single silanols per nm²", "note": "1s of N in Al(NMe2)3, bonded to 2 C and Al; the mean of 1 at 403.23 and 2 at 403.56 in r²SCAN; its sort is unchecked against measurements", "r²SCAN": 403.45, "HSE06": 403.49, "PBEsol": 403.61}, {"member": "amorphous SiO₂ with 4.1 OH per nm²", "note": "1s of N in Al(NMe2)3, bonded to 2 C and Al, and to Si of the surface; its sort is unchecked against measurements", "r²SCAN": 404.29, "HSE06": 404.38, "PBEsol": 404.43}], "agreement": {"margin": 0.1, "all methods": {"on_each_member's_sign": {"agree": 2, "disagree": 0}, "on_each_pair's_order": {"agree": 1, "disagree": 0}}, "HSE06 against r²SCAN": {"on_each_member's_sign": {"agree": 2, "disagree": 0}, "on_each_pair's_order": {"agree": 1, "disagree": 0}, "mean_difference": 0.065, "mean_absolute_difference_as_percent_of_the_mean_size": 0.0, "mean_absolute_difference_in_changes_between_members_as_percent_of_their_mean_size": 6.0}, "PBEsol against r²SCAN": {"on_each_member's_sign": {"agree": 2, "disagree": 0}, "on_each_pair's_order": {"agree": 1, "disagree": 0}, "mean_difference": 0.15, "mean_absolute_difference_as_percent_of_the_mean_size": 0.0, "mean_absolute_difference_in_changes_between_members_as_percent_of_their_mean_size": 2.4}}}, {"quantity": "shift from free Al(NMe2)3's N bonded to 2 C and Al, in eV", "methods_and_checks": ["Plane-wave PAW DFT in VASP 6.6.1, as the difference of total energies with and without a core hole, corrected on a surface for the hole's periodic images. Each functional takes the same structure, which r²SCAN+rVV10 in our DFT code relaxed, mostly from a learned potential's proposal. Each element's binding energies are tied to one measured line, so the functionals' agreement on their size shows little, and it's their changes between members that test them. The runs have a frozen core, and on our test molecules r²SCAN's 2p shifts of Al, Si, P and S were on average 6 to 7% larger than all-electron PySCF's, by up to 0.6 eV, and some metals' were off by as large a share or more. A small shift whose initial- and final-state parts nearly cancel can be off by a larger one. A member with unlike atoms of an element gives the sort that its note names. Unless the quantity names an element, that atom can be of another element from one member to the next, as the one that binds comes first. Outside metals each face has its own zero, its vacuum level, so a change of binding energy between faces includes that of their potentials, and spectra wouldn't show it as it stands. Members can differ in their site and coverage, and their own records have the known errors."], "members": [{"member": "α-cristobalite SiO₂(101) with 4.9 single silanols per nm²", "note": "1s of N in Al(NMe2)3, bonded to 2 C and Al; the mean of 1 at -0.20 and 2 at 0.12 in r²SCAN; counted from free Al(NMe2)3's N bonded to 2 C and Al; its sort is unchecked against measurements", "r²SCAN": 0.01, "HSE06": 0.04, "PBEsol": 0.01}, {"member": "amorphous SiO₂ with 4.1 OH per nm²", "note": "1s of N in Al(NMe2)3, bonded to 2 C and Al, and to Si of the surface; counted from free Al(NMe2)3's N bonded to 2 C and Al; its sort is unchecked against measurements", "r²SCAN": 0.86, "HSE06": 0.93, "PBEsol": 0.83}], "agreement": {"margin": 0.1, "all methods": {"on_each_member's_sign": {"agree": 1, "disagree": 0, "too_close_to_tell": 1}, "on_each_pair's_order": {"agree": 1, "disagree": 0}}, "HSE06 against r²SCAN": {"on_each_member's_sign": {"agree": 1, "disagree": 0, "too_close_to_tell": 1}, "on_each_pair's_order": {"agree": 1, "disagree": 0}, "mean_difference": 0.05, "mean_absolute_difference_as_percent_of_the_mean_size": 11.5, "mean_absolute_difference_in_changes_between_members_as_percent_of_their_mean_size": 4.7}, "PBEsol against r²SCAN": {"on_each_member's_sign": {"agree": 1, "disagree": 0, "too_close_to_tell": 1}, "on_each_pair's_order": {"agree": 1, "disagree": 0}, "mean_difference": -0.015, "mean_absolute_difference_as_percent_of_the_mean_size": 3.4, "mean_absolute_difference_in_changes_between_members_as_percent_of_their_mean_size": 3.5}}}, {"quantity": "C 1s binding energy from the clean face's vacuum level, in eV", "methods_and_checks": ["Plane-wave PAW DFT in VASP 6.6.1, as the difference of total energies with and without a core hole, corrected on a surface for the hole's periodic images. Each functional takes the same structure, which r²SCAN+rVV10 in our DFT code relaxed, mostly from a learned potential's proposal. Each element's binding energies are tied to one measured line, so the functionals' agreement on their size shows little, and it's their changes between members that test them. The runs have a frozen core, and on our test molecules r²SCAN's 2p shifts of Al, Si, P and S were on average 6 to 7% larger than all-electron PySCF's, by up to 0.6 eV, and some metals' were off by as large a share or more. A small shift whose initial- and final-state parts nearly cancel can be off by a larger one. A member with unlike atoms of an element gives the sort that its note names. Unless the quantity names an element, that atom can be of another element from one member to the next, as the one that binds comes first. Outside metals each face has its own zero, its vacuum level, so a change of binding energy between faces includes that of their potentials, and spectra wouldn't show it as it stands. Members can differ in their site and coverage, and their own records have the known errors."], "members": [{"member": "α-cristobalite SiO₂(101) with 4.9 single silanols per nm²", "note": "1s of C in Al(NMe2)3, bonded to 3 H and N; its sort is unchecked against measurements", "r²SCAN": 290.84, "HSE06": 290.86, "PBEsol": 290.81}, {"member": "amorphous SiO₂ with 4.1 OH per nm²", "note": "1s of C in Al(NMe2)3, bonded to 3 H and N; its sort is unchecked against measurements", "r²SCAN": 290.98, "HSE06": 291.02, "PBEsol": 290.91}], "agreement": {"margin": 0.1, "all methods": {"on_each_member's_sign": {"agree": 2, "disagree": 0}, "on_each_pair's_order": {"agree": 0, "disagree": 0, "too_close_to_tell": 1}}, "HSE06 against r²SCAN": {"on_each_member's_sign": {"agree": 2, "disagree": 0}, "on_each_pair's_order": {"agree": 1, "disagree": 0}, "mean_difference": 0.03, "mean_absolute_difference_as_percent_of_the_mean_size": 0.0, "mean_absolute_difference_in_changes_between_members_as_percent_of_their_mean_size": 14.3}, "PBEsol against r²SCAN": {"on_each_member's_sign": {"agree": 2, "disagree": 0}, "on_each_pair's_order": {"agree": 0, "disagree": 0, "too_close_to_tell": 1}, "mean_difference": -0.05, "mean_absolute_difference_as_percent_of_the_mean_size": 0.0, "mean_absolute_difference_in_changes_between_members_as_percent_of_their_mean_size": 28.6}}}, {"quantity": "shift from free Al(NMe2)3's C bonded to 3 H and N, in eV", "methods_and_checks": ["Plane-wave PAW DFT in VASP 6.6.1, as the difference of total energies with and without a core hole, corrected on a surface for the hole's periodic images. Each functional takes the same structure, which r²SCAN+rVV10 in our DFT code relaxed, mostly from a learned potential's proposal. Each element's binding energies are tied to one measured line, so the functionals' agreement on their size shows little, and it's their changes between members that test them. The runs have a frozen core, and on our test molecules r²SCAN's 2p shifts of Al, Si, P and S were on average 6 to 7% larger than all-electron PySCF's, by up to 0.6 eV, and some metals' were off by as large a share or more. A small shift whose initial- and final-state parts nearly cancel can be off by a larger one. A member with unlike atoms of an element gives the sort that its note names. Unless the quantity names an element, that atom can be of another element from one member to the next, as the one that binds comes first. Outside metals each face has its own zero, its vacuum level, so a change of binding energy between faces includes that of their potentials, and spectra wouldn't show it as it stands. Members can differ in their site and coverage, and their own records have the known errors."], "members": [{"member": "α-cristobalite SiO₂(101) with 4.9 single silanols per nm²", "note": "1s of C in Al(NMe2)3, bonded to 3 H and N; counted from free Al(NMe2)3's C bonded to 3 H and N; its sort is unchecked against measurements", "r²SCAN": -0.2, "HSE06": -0.2, "PBEsol": -0.23}, {"member": "amorphous SiO₂ with 4.1 OH per nm²", "note": "1s of C in Al(NMe2)3, bonded to 3 H and N; counted from free Al(NMe2)3's C bonded to 3 H and N; its sort is unchecked against measurements", "r²SCAN": -0.07, "HSE06": -0.04, "PBEsol": -0.12}], "agreement": {"margin": 0.1, "all methods": {"on_each_member's_sign": {"agree": 1, "disagree": 0, "too_close_to_tell": 1}, "on_each_pair's_order": {"agree": 1, "disagree": 0}}, "HSE06 against r²SCAN": {"on_each_member's_sign": {"agree": 1, "disagree": 0, "too_close_to_tell": 1}, "on_each_pair's_order": {"agree": 1, "disagree": 0}, "mean_difference": 0.015, "mean_absolute_difference_as_percent_of_the_mean_size": 11.1, "mean_absolute_difference_in_changes_between_members_as_percent_of_their_mean_size": 23.1}, "PBEsol against r²SCAN": {"on_each_member's_sign": {"agree": 1, "disagree": 0, "too_close_to_tell": 1}, "on_each_pair's_order": {"agree": 1, "disagree": 0}, "mean_difference": -0.04, "mean_absolute_difference_as_percent_of_the_mean_size": 29.6, "mean_absolute_difference_in_changes_between_members_as_percent_of_their_mean_size": 15.4}}}, {"quantity": "shift from the substrate's own line, of a surface atom that the species has changed, in eV", "methods_and_checks": ["Plane-wave PAW DFT in VASP 6.6.1, as the difference of total energies with and without a core hole, corrected on a surface for the hole's periodic images. Each functional takes the same structure, which r²SCAN+rVV10 in our DFT code relaxed, mostly from a learned potential's proposal. Each element's binding energies are tied to one measured line, so the functionals' agreement on their size shows little, and it's their changes between members that test them. The runs have a frozen core, and on our test molecules r²SCAN's 2p shifts of Al, Si, P and S were on average 6 to 7% larger than all-electron PySCF's, by up to 0.6 eV, and some metals' were off by as large a share or more. A small shift whose initial- and final-state parts nearly cancel can be off by a larger one. A member with unlike atoms of an element gives the sort that its note names. Unless the quantity names an element, that atom can be of another element from one member to the next, as the one that binds comes first. Outside metals each face has its own zero, its vacuum level, so a change of binding energy between faces includes that of their potentials, and spectra wouldn't show it as it stands. Members can differ in their site and coverage, and their own records have the known errors."], "members": [{"member": "α-cristobalite SiO₂(101) with 4.9 single silanols per nm²", "note": "1s of surface O bonded to H and Si, and to Al of the species; its sort is unchecked against measurements", "r²SCAN": 2.0, "HSE06": 2.02, "PBEsol": 1.89}, {"member": "amorphous SiO₂ with 4.1 OH per nm²", "note": "2p3/2 of surface Si bonded to 4 O, and to N of the species; its sort is unchecked against measurements", "r²SCAN": -0.2, "HSE06": -0.17, "PBEsol": -0.21}], "agreement": {"margin": 0.1, "all methods": {"on_each_member's_sign": {"agree": 2, "disagree": 0}, "on_each_pair's_order": {"agree": 1, "disagree": 0}}, "HSE06 against r²SCAN": {"on_each_member's_sign": {"agree": 2, "disagree": 0}, "on_each_pair's_order": {"agree": 1, "disagree": 0}, "mean_difference": 0.025, "mean_absolute_difference_as_percent_of_the_mean_size": 2.3, "mean_absolute_difference_in_changes_between_members_as_percent_of_their_mean_size": 0.5}, "PBEsol against r²SCAN": {"on_each_member's_sign": {"agree": 2, "disagree": 0}, "on_each_pair's_order": {"agree": 1, "disagree": 0}, "mean_difference": -0.06, "mean_absolute_difference_as_percent_of_the_mean_size": 5.5, "mean_absolute_difference_in_changes_between_members_as_percent_of_their_mean_size": 4.5}}}]}